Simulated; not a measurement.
{"formula": "Ba2NbF8", "space_group": "Cm", "property": "surface energy and band edges", "of": {"face": "(1 1 -1)", "terminations": ["F, with Ba at 0.21 Å and F at 0.50 Å beneath it as cut", "F, with Ba at 0.43 Å beneath it as cut"]}, "method": {"name": "r²SCAN on a slab, with HSE06 for the band edges that are marked so", "program": "dft"}, "notes": ["The cut breaks 16.5 Ba–F (2.61 to 2.79 Å) and 2.4 Nb–F (2.22 Å) bonds per nm², for the two new faces together.", "The slab's two sides differ, so its energy and stress are their means, and any pair of numbers is in the order of the terminations.", "The slab is bare and stoichiometric. A learned potential (PET-OMat) chose its cut and starting positions, from which r²SCAN relaxed it, with its middle held.", "The remaining notes are on the crystal's structure and ground state.", "r²SCAN can choose the wrong magnetic order, or give one to a crystal that really has none."], "caution": "Some of these results are doubtful; see the notes after them.", "structure": {"cell": {"a": 6.383, "b": 15.498, "c": 4.175, "beta": 124.74}, "sites": [["Ba", "4b", 0, 0.165, 0], ["Nb", "2a", 0.4882, 0, 0.0514], ["F", "2a", 0.1749, 0, 0.0623], ["F", "2a", 0.6073, 0, 0.6645], ["F", "4b", 0.2689, 0.4139, 0.3122], ["F", "4b", 0.2888, 0.1034, 0.7391], ["F", "4b", 0.5002, 0.2312, 0.4941]], "relaxed_in": "r²SCAN", "starting_structure": "a calculated one from the Alexandria database", "slab": {"atoms": 66, "thickness_A": 24.1, "surface_cell": {"a": 5.27, "b": 8.38, "gamma": 106.8}}}, "values": {"mean_surface_energy_J_per_m2": null, "ionisation_energy_eV": null, "electron_affinity_eV": null}, "ground_state": {"method": "r²SCAN", "program": "dft", "energy_above_hull_meV_per_atom": 55, "magnetic_order": "antiferromagnetic"}, "notes_on_the_results": {"notes": ["Those differ slightly, which adds to the error of any difference between the runs, and can by itself fail a check.", "The slab, or the cell that it's set against, may not have kept the crystal's state of spins and orbitals, since the slab has under a quarter of that cell's gap. So its figures are unreliable, and none is given as a value.", "The remaining notes are on the crystal's structure and ground state.", "Without a U, the gap in r²SCAN of a compound with moments on an open d shell can be several times too narrow."], "on_the_method": {"known_error": "None applies, since it gives no value."}}, "run_times": {"this_property": ["The learned potential PET-OMat, first guess at the structure, which DFT may not use (22 atoms): 10 s on 4 vCPUs (AMD EPYC).", "The learned potential PET-OMat, screening and relaxations of candidate slabs, 4 runs: from 2.1 min (at most 96 atoms, 1 face) to 8.9 min (at most 96 atoms, 11 faces) on 16 vCPUs (AMD EPYC), summing to 19 min.", "r²SCAN single point, 24 runs (spin-polarised): from 39 s (22 atoms, 108 k-points) to 12 min (66 atoms, 66 k-points, cell with vacuum) on 16 vCPUs (AMD EPYC), summing to 2.0 h.", "r²SCAN single point, 2 runs (110 atoms, 35 k-points, spin-polarised, cell with vacuum): 10 min each on 32 vCPUs (AMD EPYC).", "r²SCAN relaxation in a fixed cell, 12 runs (spin-polarised, cell with vacuum): from 2.5 min (44 atoms, 28 k-points, 2 steps) to 15 min (110 atoms, 20 k-points, 7 steps) on 16 vCPUs (AMD EPYC), summing to 73 min.", "r²SCAN single point with band energies, 4 runs (spin-polarised): from 15 s (22 atoms, 24 k-points, bands at 1 k-point) to 12 min (66 atoms, 77 k-points, bands at 29 k-points, cell with vacuum) on 16 vCPUs (AMD EPYC), summing to 25 min.", "r²SCAN single point with band energies (110 atoms, 35 k-points, bands at 17 k-points, spin-polarised, cell with vacuum): 13 min on 32 vCPUs (AMD EPYC).", "HSE06 single point with band energies (22 atoms, 24 k-points, bands at 4 k-points, spin-polarised): 76 s on 16 vCPUs (AMD EPYC).", "HSE06 single point, 4 runs (spin-polarised, cell with vacuum): from 5.3 min (44 atoms, 8 k-points) to 14 min (66 atoms, 6 k-points) on 16 vCPUs (AMD EPYC), summing to 31 min.", "r²SCAN single point, with its SCF unconverged (66 atoms, 24 k-points, spin-polarised, cell with vacuum): 40 min on 16 vCPUs (AMD EPYC).", "r²SCAN single point, 2 runs (66 atoms, spin-polarised, cell with vacuum): 55 min (77 k-points) and 2.4 h (24 k-points) on 32 vCPUs (AMD EPYC).", "Together these used 208 vCPU-hours.", "These runs were for 5 cuts of its faces together."]}}